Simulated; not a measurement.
{"formula": "LaYMgZn", "space_group": "F-43m", "property": "plasma frequency and Fermi velocity", "method": {"name": "r²SCAN", "program": "The DFT code and BoltzTraP2 26.3.1", "known_error": "In our tests on 28 metals, its plasma frequencies missed the measured ones by 13% in the median and were mostly too high, most of all in the magnets Fe and FeSn, at 1.7 and 2.6 times the measured."}, "notes": ["BoltzTraP2 interpolated the bands from 72 irreducible k-points. The sums over the Fermi surface are at 300 K, without spin–orbit coupling. The plasma frequency is Drude's, unscreened. All electrons are taken to have one mean free path λ, which isn't calculated. Correlations that make electrons heavier are left out."], "structure": {"cell": {"a": 7.545}, "sites": [["La", "4a", 0, 0, 0], ["Y", "4b", 0.5, 0.5, 0.5], ["Mg", "4c", 0.25, 0.25, 0.25], ["Zn", "4d", 0.75, 0.75, 0.75]], "relaxed_in": "r²SCAN", "starting_structure": "a calculated one from the Alexandria database"}, "values": {"plasma_frequency_eV": 3.01, "rms_fermi_velocity_1e5_m_per_s": 2.85, "resistivity_times_mean_free_path_1e-16_ohm_m2": 16.8}, "ground_state": {"method": "r²SCAN", "program": "dft", "energy_above_hull_meV_per_atom": 73, "magnetic_order": "none"}, "notes_on_the_results": {"notes": ["On their own k-mesh, these sums have 1.15 states per eV and atom at the Fermi level."]}, "run_times": {"this_property": ["r²SCAN single point with band energies, 3 runs (4 atoms, 432 k-points): from 8 s (bands at 35 k-points) to 41 s (bands at 320 k-points) on 4 vCPUs (Intel Xeon), summing to 59 s.", "BoltzTraP2, band interpolation and Boltzmann transport, 2 runs (4 atoms, 4 bands): 4 s (35 irreducible k-points) and 4 s (72 irreducible k-points) on 4 vCPUs (Intel Xeon).", "Together these used 4.5 vCPU-minutes."]}}